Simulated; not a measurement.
{"material": "amorphous Si₅₇Mg₄₃ oxynitride with 27% N", "family": "silicate glasses and oxynitrides", "design": {"base": "Si", "second": "Mg", "second_percent": 43, "third": null, "third_percent": 0, "fourth": null, "fourth_percent": 0, "nitrogen": 27}, "nominal_atomic_percent": {"Mg": 18.04, "N": 15.67, "O": 42.37, "Si": 23.92}, "method": "One cell of this glass, which learned potentials quenched from the melt and DFT then relaxed. One cell's values scatter about the glass's. Springs kept the hot anions from pairing. So fast a quench leaves more disorder than a real glass has, and the composition may really crystallise or unmix. VASP then calculated the cells in r²SCAN+rVV10 at one k-point, without spin. A cell counts as relaxed if no force is over 0.15 eV/Å. A learned potential proposes how the ions follow a strain or a field, and directions in which it slides are pinned. That can leave one cell's modulus a fifth too high. The moduli are Voigt's averages, an upper bound. Neighbours are counted within 1.32 times the cation's usual distance to its three nearest anions, and their means are over the cations. The mean bond length averages each kind of bond's median. The formation energy is from the elements' crystals and molecules, whose runs had their own cutoff and k-meshes, with no correction. The electrons' responses are plain r²SCAN's. The spectrum is of independent electrons on a finer mesh, with the empty bands raised by HSE06's shift. Tauc's line is fitted where α is 30,000 to 200,000 per cm, and no gap is given where it ends well below the cells' lowest transitions. The index is at 633 nm, from ε∞ in a finite field, with that spectrum's dispersion.", "check_against_measurements": {"summary": "Against measurements on dense films and bulk glasses of oxides and oxynitrides, this method's mean error, and its root-mean-square error in a change, were: density 1% low and 5% (45 cases); Young's modulus 18% low and 21% (29 cases); index 1% high and 3% (34 cases); dielectric constant κ 3% low and 37% (76 cases); Tauc gap 13% low and 23% (31 cases, and 1 with no value). Over amorphous materials of all sorts, they were 1% high and 2% for 50 bond lengths, and 1% high and 13% for 53 coordination numbers. No formation energy or thermal conductivity was compared.", "properties": {"density": {"bar": "met", "least_change_taken_as_resolved": "12%"}, "Young's modulus": {"bar": "missed, with an error in a change of 21% (23% among films), against a bar of 11% and 64% for predicting no change", "least_change_taken_as_resolved": "26%"}, "refractive index": {"bar": "missed, with an error in a change of 4.1% among films, against a bar of 3.5% and 19% for predicting no change", "least_change_taken_as_resolved": "7%"}, "dielectric constant κ": {"bar": "missed, with an error in a change of 37% (45% among films), against a bar of 15% and 90% for predicting no change", "least_change_taken_as_resolved": "45%"}, "Tauc gap": {"bar": "missed, with an error in a change of 23%, against a bar of 9% and 39% for predicting no change", "least_change_taken_as_resolved": "26%"}, "mean bond length": {"bar": "missed, with an error in a change of 2.7% among films, against a bar of 2% and 22% for predicting no change", "least_change_taken_as_resolved": "4%"}, "mean coordination number": {"bar": "missed, with an error in a change of 13% (15% among films), against a bar of 10% and 69% for predicting no change", "least_change_taken_as_resolved": "17%"}}}, "atoms_in_the_cell": {"Mg": 18, "N": 16, "O": 42, "Si": 24}, "density_g_per_cm3": 2.825, "youngs_modulus_gpa": 118.458, "mean_coordination": 4.286, "mean_bond_length_angstrom": 1.856, "formation_energy_ev_per_atom": -2.428, "static_dielectric_constant": 8.168, "refractive_index": 1.708, "tauc_gap_ev": 5.198, "bulk_modulus_gpa": 82.264, "shear_modulus_gpa": 47.007, "electronic_dielectric_constant": 2.863, "hse06_gap_between_levels_at_gamma_ev": 4.538, "failures": [], "structure_from_the_learned_potential": {"cubic_cell_side_angstrom": 10.583, "positions_angstrom": {"Mg": [[8.293, 4.447, 9.508], [9.293, 2.792, 7.12], [8.352, 3.171, 4.117], [1.203, 6.756, 4.413], [1.691, 8.955, 0.352], [10.408, 0.73, 0.926], [5.986, 6.548, 4.097], [5.314, 9.279, 5.842], [2.624, 5.905, 2.092], [1.056, 9.104, 6.189], [9.228, 8.379, 3.22], [9.007, 8.829, 10.358], [2.527, 1.127, 6.111], [4.401, 3.528, 2.869], [8.227, 6.12, 2.137], [6.202, 6.463, 7.885], [8.072, 1.363, 9.408], [4.261, 10.309, 0.353]], "N": [[5.802, 0.996, 0.482], [5.677, 3.723, 1.168], [5.58, 2.688, 4.465], [6.204, 6.621, 1.71], [1.652, 6.937, 0.543], [5.251, 8.491, 7.667], [7.92, 7.983, 8.54], [2.38, 3.818, 2.216], [0.315, 5.662, 2.605], [3.309, 6.792, 8.728], [5.564, 8.458, 10.114], [10.438, 2.847, 3.444], [9.457, 7.64, 1.33], [4.153, 8.796, 1.74], [9.027, 1.531, 5.425], [1.927, 4.443, 9.979]], "O": [[2.859, 7.1, 3.484], [9.959, 5.395, 10.556], [9.361, 6.988, 6.354], [2.204, 4.897, 7.091], [9.997, 4.028, 8.447], [7.425, 1.685, 2.37], [4.206, 0.376, 5.584], [7.899, 4.243, 2.53], [1.453, 4.743, 4.613], [0.857, 2.632, 6.062], [5.06, 8.23, 4.281], [7.57, 3.128, 8.146], [6.471, 5.455, 9.711], [1.024, 0.559, 4.613], [4.642, 5.064, 4.326], [8.098, 2.949, 0.146], [5.802, 1.706, 6.948], [5.114, 2.948, 9.156], [8.526, 0.176, 0.495], [1.006, 10.084, 1.98], [10.246, 9.098, 7.575], [6.612, 0.173, 4.968], [3.307, 3.108, 5.696], [0.253, 9.933, 9.912], [5.393, 4.261, 6.907], [8.851, 10.19, 3.588], [8.25, 9.34, 6.044], [0.724, 6.321, 8.516], [8.713, 4.506, 5.534], [0.426, 8.628, 4.258], [0.798, 2.252, 0.46], [7.009, 10.52, 8.709], [3.127, 9.412, 9.592], [4.023, 5.69, 0.502], [9.746, 1.151, 8.33], [6.798, 6.357, 6.026], [1.89, 7.385, 6.293], [8.178, 6.768, 3.989], [3.452, 2.196, 0.381], [1.506, 0.082, 7.398], [2.788, 9.604, 3.935], [6.807, 9.383, 1.798]], "Si": [[4.174, 8.312, 8.99], [5.054, 2.439, 0.11], [3.763, 8.429, 3.328], [0.072, 6.484, 1.127], [4.833, 3.886, 5.397], [0.874, 4.132, 3.075], [5.519, 1.3, 5.398], [6.007, 3.018, 7.824], [8.301, 6.058, 5.49], [0.191, 10.511, 8.37], [10.552, 1.852, 4.749], [2.049, 6.457, 7.573], [6.547, 9.021, 8.736], [5.674, 5.443, 0.566], [7.122, 0.362, 1.356], [2.08, 3.147, 0.614], [2.69, 5.997, 10.143], [7.329, 3.127, 1.535], [8.852, 8.326, 7.175], [1.895, 3.904, 5.903], [0.386, 4.908, 9.325], [8.268, 0.047, 4.998], [1.249, 9.863, 3.538], [5.694, 8.236, 1.252]]}}, "structure_relaxed_by_dft": {"cubic_cell_side_angstrom": 10.567, "positions_angstrom": {"Mg": [[8.286, 4.44, 9.494], [9.282, 2.791, 7.108], [8.349, 3.16, 4.108], [1.177, 6.737, 4.412], [1.675, 8.936, 0.361], [10.386, 0.734, 0.945], [5.977, 6.534, 4.098], [5.321, 9.273, 5.826], [2.628, 5.905, 2.091], [1.082, 9.111, 6.169], [9.209, 8.37, 3.21], [8.995, 8.826, 10.338], [2.546, 1.144, 6.145], [4.38, 3.52, 2.853], [8.214, 6.111, 2.137], [6.191, 6.468, 7.882], [8.083, 1.372, 9.397], [4.25, 10.282, 0.357]], "N": [[5.78, 0.987, 0.519], [5.673, 3.717, 1.156], [5.557, 2.684, 4.434], [6.192, 6.603, 1.711], [1.653, 6.911, 0.543], [5.244, 8.492, 7.656], [7.918, 7.982, 8.531], [2.366, 3.819, 2.198], [0.297, 5.659, 2.615], [3.31, 6.779, 8.706], [5.555, 8.445, 10.101], [10.427, 2.831, 3.44], [9.445, 7.634, 1.325], [4.145, 8.769, 1.744], [9.004, 1.526, 5.426], [1.925, 4.427, 9.936]], "O": [[2.833, 7.097, 3.489], [9.951, 5.377, 10.542], [9.358, 6.98, 6.342], [2.2, 4.892, 7.081], [9.969, 4.042, 8.414], [7.42, 1.686, 2.378], [4.198, 0.369, 5.576], [7.879, 4.242, 2.54], [1.45, 4.736, 4.604], [0.848, 2.627, 6.067], [5.053, 8.212, 4.28], [7.562, 3.113, 8.142], [6.466, 5.445, 9.69], [1.013, 0.544, 4.633], [4.624, 5.067, 4.314], [8.095, 2.947, 0.153], [5.826, 1.689, 6.908], [5.102, 2.899, 9.129], [8.516, 0.18, 0.503], [1.006, 10.077, 1.977], [10.242, 9.108, 7.542], [6.599, 0.164, 4.919], [3.296, 3.099, 5.689], [0.249, 9.917, 9.903], [5.385, 4.241, 6.89], [8.854, 10.184, 3.573], [8.225, 9.324, 6.029], [0.723, 6.324, 8.501], [8.702, 4.491, 5.527], [0.418, 8.612, 4.252], [0.783, 2.251, 0.447], [7.0, 10.522, 8.718], [3.11, 9.385, 9.594], [4.022, 5.677, 0.487], [9.745, 1.162, 8.319], [6.788, 6.344, 6.029], [1.89, 7.382, 6.275], [8.164, 6.76, 3.986], [3.439, 2.196, 0.375], [1.535, 0.089, 7.414], [2.782, 9.6, 3.936], [6.804, 9.358, 1.799]], "Si": [[4.168, 8.302, 8.977], [5.044, 2.424, 0.111], [3.751, 8.416, 3.332], [0.071, 6.474, 1.129], [4.82, 3.879, 5.376], [0.863, 4.126, 3.069], [5.509, 1.292, 5.359], [6.002, 2.995, 7.8], [8.293, 6.047, 5.486], [0.206, 10.503, 8.363], [10.53, 1.844, 4.75], [2.05, 6.453, 7.556], [6.543, 9.016, 8.727], [5.669, 5.432, 0.562], [7.115, 0.358, 1.37], [2.068, 3.147, 0.602], [2.684, 5.982, 10.116], [7.319, 3.124, 1.542], [8.846, 8.32, 7.163], [1.885, 3.899, 5.893], [0.386, 4.903, 9.3], [8.254, 0.05, 4.984], [1.241, 9.85, 3.537], [5.686, 8.216, 1.253]]}}, "run_times": ["melt and quench on the learned potential PET-MAD-S 1.6 (with VASP's single points, to correct its pressure), 6 runs (100 to 105 atoms): 5,631 to 5,945 s each on 4 vCPUs (AMD EPYC).", "r²SCAN+rVV10 relaxation in VASP, 6 runs (100 to 105 atoms): 219 to 577 s each on 16 vCPUs (AMD EPYC).", "r²SCAN response to a field in VASP, 4 runs (100 to 105 atoms): 752 to 1,013 s each on 16 vCPUs (AMD EPYC).", "r²SCAN+rVV10 force constants in VASP, 4 runs (100 to 105 atoms): 408 to 471 s each on 16 vCPUs (AMD EPYC).", "r²SCAN+rVV10 elastic constants in VASP, 6 runs (100 to 105 atoms): 561 to 1,018 s each on 16 vCPUs (AMD EPYC, Intel Xeon).", "HSE06 levels in VASP, 4 runs (100 to 105 atoms): 78 to 95 s each on 16 vCPUs (AMD EPYC, Intel Xeon).", "r²SCAN optical spectrum in VASP, 4 runs (100 to 105 atoms): 375 to 536 s each on 16 vCPUs (AMD EPYC)."]}